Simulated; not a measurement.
{"formula": "Ca2BeSi2O7", "space_group": "P-42_1m", "property": "phonon spectrum", "method": {"name": "harmonic phonons by finite displacements in r²SCAN", "program": "The DFT code for the forces and phonopy 4.13 for the interpolation, with our own scripts for the force constants and sums", "known_error": "In our tests of r²SCAN on insulators without moments, the highest optical frequency at Γ, without any longitudinal shift, was typically 1.3% from the measured one (91 crystals) and the entropy at 298 K 1.2% (62), with nine in ten within about 6 and 4%, but one soft polar mode was 30% too low."}, "notes": ["The force constants are from frozen waves at 7 distinct wavevectors, on a superlattice that is at least 17 Å across.", "The LO–TO splitting is from Born charges and ε∞ found by perturbation theory with r²SCAN.", "The optical frequencies at Γ are without the shift of the longitudinal modes.", "The sums over the modes are given whether or not the crystal survives to each temperature, and leave out anharmonicity and thermal expansion.", "An instability between the calculated wavevectors could be missed, as could a weak one to a uniform strain.", "The Debye temperature is that of a Debye spectrum with the same mean frequency, and can lie far from the usual one, which rests on the sound waves.", "The dispersion's lines are in the reciprocal axes of the conventional cell, and run from Γ up to the wave that doubles the primitive cell. A point with * is interpolated, which is least sure for the lowest branches, and can make a real mode imaginary. At ζ = 0 the longitudinal modes have their shift for that direction.", "The remaining notes are on the crystal's structure and ground state.", "The gap in r²SCAN is typically 20 to 30% too narrow, by our tests."], "structure": {"cell": {"a": 7.411, "c": 4.984}, "sites": [["Ca", "4e", 0.164, 0.664, 0.4872], ["Be", "2a", 0, 0, 0], ["Si", "4e", 0.3526, 0.8526, 0.0397], ["O", "2c", 0, 0.5, 0.8338], ["O", "4e", 0.3598, 0.8598, 0.7185], ["O", "8f", 0.0863, 0.1647, 0.8185]], "relaxed_in": "r²SCAN", "starting_structure": "a measured one from the Crystallography Open Database"}, "values": {"has_imaginary_modes": false, "highest_frequency_cm-1": 1107, "optical_frequencies_at_gamma_cm-1": [93, 106, 106, 122, 155, 155, 192, 203, 203, 210, 217, 217, 220, 227, 247, 247, 250, 252, 283, 283, 298, 298, 299, 312, 321, 321, 324, 327, 329, 344, 344, 401, 414, 424, 424, 452, 456, 456, 463, 502, 502, 503, 533, 558, 561, 561, 625, 665, 668, 686, 715, 715, 738, 744, 744, 847, 847, 911, 913, 921, 921, 930, 974, 974, 1005, 1008, 1011, 1011, 1016], "highest_longitudinal_frequency_at_gamma_cm-1": 1107, "frequencies_at_zone_boundary_cm-1": {"X": [67, 67, 98, 98, 124, 124, 152, 152, 164, 164, 181, 181, 201, 201, 221, 221, 242, 242, 261, 261, 262, 262, 287, 287, 299, 299, 319, 319, 332, 332, 342, 342, 353, 353, 380, 380, 402, 402, 469, 469, 487, 487, 501, 501, 523, 523, 556, 556, 605, 605, 663, 663, 697, 697, 741, 741, 763, 763, 851, 851, 914, 914, 930, 930, 962, 962, 1001, 1001, 1007, 1007, 1031, 1031], "Z": [87, 87, 104, 135, 135, 146, 146, 151, 158, 167, 172, 172, 178, 192, 193, 193, 219, 227, 227, 259, 276, 278, 278, 289, 290, 299, 308, 320, 320, 320, 336, 358, 358, 362, 371, 417, 420, 420, 442, 457, 457, 464, 506, 506, 520, 536, 558, 570, 570, 634, 676, 677, 680, 702, 702, 731, 731, 749, 851, 851, 921, 921, 921, 922, 943, 992, 992, 994, 1007, 1007, 1022, 1103], "A": [89, 89, 100, 100, 135, 135, 159, 159, 174, 174, 196, 196, 202, 202, 210, 210, 214, 214, 237, 237, 272, 272, 277, 277, 281, 281, 298, 298, 345, 345, 347, 347, 350, 350, 375, 375, 392, 392, 467, 467, 495, 495, 510, 510, 529, 529, 554, 554, 578, 578, 657, 657, 712, 712, 725, 725, 752, 752, 862, 862, 917, 917, 923, 923, 971, 971, 993, 993, 1028, 1028, 1036, 1036], "R": [100, 100, 120, 120, 138, 138, 157, 157, 166, 166, 178, 178, 189, 189, 203, 203, 225, 225, 250, 250, 257, 257, 270, 270, 301, 301, 308, 308, 326, 326, 342, 342, 348, 348, 388, 388, 409, 409, 466, 466, 476, 476, 510, 510, 523, 523, 546, 546, 611, 611, 656, 656, 707, 707, 724, 724, 746, 746, 853, 853, 914, 914, 935, 935, 964, 964, 989, 989, 1015, 1015, 1056, 1056], "M": [108, 108, 115, 115, 122, 122, 136, 136, 155, 155, 168, 168, 182, 182, 225, 225, 247, 247, 262, 262, 280, 280, 281, 281, 291, 291, 325, 325, 347, 347, 349, 349, 355, 355, 364, 364, 390, 390, 465, 465, 489, 489, 493, 493, 551, 551, 562, 562, 579, 579, 663, 663, 701, 701, 727, 727, 772, 772, 859, 859, 918, 918, 932, 932, 960, 960, 1000, 1000, 1002, 1002, 1029, 1029]}, "dispersion_cm-1": {"(ζ, 0, 0)": {"ζ = 0": [0, 0, 0, 93, 106, 107, 122, 155, 176, 192, 203, 210, 210, 217, 218, 220, 227, 247, 247, 250, 252, 283, 298, 298, 298, 299, 312, 321, 324, 325, 327, 329, 344, 345, 401, 414, 424, 428, 452, 456, 463, 502, 502, 503, 522, 533, 559, 561, 569, 625, 665, 668, 686, 715, 727, 738, 744, 765, 847, 871, 911, 913, 921, 930, 961, 974, 999, 1005, 1008, 1011, 1016, 1039], "ζ = 1/4*": [44, 58, 86, 88, 94, 112, 143, 160, 165, 181, 190, 196, 201, 212, 214, 226, 239, 242, 249, 257, 259, 273, 291, 293, 305, 306, 313, 319, 323, 329, 329, 335, 346, 358, 384, 398, 414, 419, 460, 463, 467, 493, 513, 516, 517, 520, 551, 562, 584, 619, 663, 676, 677, 714, 729, 740, 759, 760, 848, 862, 911, 916, 926, 929, 961, 970, 998, 1005, 1007, 1009, 1023, 1037], "ζ = 1/2": [67, 67, 98, 98, 124, 124, 152, 152, 164, 164, 181, 181, 201, 201, 221, 221, 242, 242, 261, 261, 262, 262, 287, 287, 299, 299, 319, 319, 332, 332, 342, 342, 353, 353, 380, 380, 402, 402, 469, 469, 487, 487, 501, 501, 523, 523, 556, 556, 605, 605, 663, 663, 697, 697, 741, 741, 763, 763, 851, 851, 914, 914, 930, 930, 962, 962, 1001, 1001, 1007, 1007, 1031, 1031]}, "(ζ, ζ, 0)": {"ζ = 0": [0, 0, 0, 93, 106, 107, 122, 155, 176, 192, 203, 210, 210, 217, 218, 220, 227, 247, 247, 250, 252, 283, 298, 298, 298, 299, 312, 321, 324, 325, 327, 329, 344, 345, 401, 414, 424, 428, 452, 456, 463, 502, 502, 503, 522, 533, 559, 561, 569, 625, 665, 668, 686, 715, 727, 738, 744, 765, 847, 871, 911, 913, 921, 930, 961, 974, 999, 1005, 1008, 1011, 1016, 1039], "ζ = 1/4*": [66, 66, 80, 105, 116, 125, 142, 159, 163, 173, 174, 190, 194, 203, 209, 222, 243, 248, 256, 261, 267, 277, 281, 286, 298, 298, 314, 325, 326, 332, 336, 339, 357, 360, 384, 395, 402, 412, 442, 454, 485, 493, 506, 509, 530, 534, 549, 573, 575, 611, 664, 670, 682, 715, 723, 740, 750, 776, 849, 864, 917, 919, 923, 926, 962, 967, 998, 1004, 1005, 1007, 1024, 1035], "ζ = 1/2": [108, 108, 115, 115, 122, 122, 136, 136, 155, 155, 168, 168, 182, 182, 225, 225, 247, 247, 262, 262, 280, 280, 281, 281, 291, 291, 325, 325, 347, 347, 349, 349, 355, 355, 364, 364, 390, 390, 465, 465, 489, 489, 493, 493, 551, 551, 562, 562, 579, 579, 663, 663, 701, 701, 727, 727, 772, 772, 859, 859, 918, 918, 932, 932, 960, 960, 1000, 1000, 1002, 1002, 1029, 1029]}, "(0, 0, ζ)": {"ζ = 0": [0, 0, 0, 93, 106, 106, 122, 155, 155, 192, 203, 203, 210, 217, 217, 220, 227, 247, 247, 250, 281, 283, 283, 298, 299, 312, 313, 321, 321, 327, 329, 344, 344, 364, 410, 421, 424, 424, 452, 456, 456, 463, 502, 502, 503, 533, 559, 561, 561, 625, 665, 668, 689, 715, 715, 744, 744, 759, 847, 847, 911, 921, 921, 923, 930, 974, 974, 1005, 1011, 1011, 1016, 1107], "ζ = 1/4*": [60, 60, 96, 119, 119, 129, 134, 144, 144, 184, 193, 194, 194, 205, 206, 206, 210, 238, 238, 243, 279, 279, 282, 289, 295, 308, 311, 319, 319, 333, 345, 349, 352, 352, 394, 418, 423, 423, 447, 456, 456, 463, 504, 504, 510, 535, 559, 565, 565, 630, 670, 674, 686, 710, 710, 737, 737, 754, 849, 849, 916, 921, 921, 922, 935, 982, 982, 1006, 1011, 1011, 1014, 1106], "ζ = 1/2": [87, 87, 104, 135, 135, 146, 146, 151, 158, 167, 172, 172, 178, 192, 193, 193, 219, 227, 227, 259, 276, 278, 278, 289, 290, 299, 308, 320, 320, 320, 336, 358, 358, 362, 371, 417, 420, 420, 442, 457, 457, 464, 506, 506, 520, 536, 558, 570, 570, 634, 676, 677, 680, 702, 702, 731, 731, 749, 851, 851, 921, 921, 921, 922, 943, 992, 992, 994, 1007, 1007, 1022, 1103]}}, "density_of_states": {"bin_width_cm-1": 100, "percent_of_modes": [3, 15, 17, 15, 8, 10, 5, 7, 3, 11, 6, 0]}, "mean_frequency_cm-1": 483, "mean_frequency_by_element_cm-1": {"Ca": 211, "Be": 650, "Si": 597, "O": 504}, "debye_temperature_of_the_mean_frequency_K": 926, "widest_gap_cm-1": 71, "branch_groups": [{"branches": 50, "range_cm-1": [0, 634], "kinetic_energy_percent": {"O": 60, "Ca": 24, "Si": 13}}, {"branches": 8, "range_cm-1": [654, 776], "kinetic_energy_percent": {"Be": 51, "O": 34, "Si": 15}}, {"branches": 2, "range_cm-1": [847, 871], "kinetic_energy_percent": {"O": 82, "Si": 14}}, {"branches": 12, "range_cm-1": [910, 1107], "kinetic_energy_percent": {"O": 63, "Si": 34}}], "zero_point_energy_meV_per_atom": 89.7, "vibrational_free_energy_meV_per_atom": {"50 K": 90, "100 K": 89, "200 K": 82, "298 K": 70, "600 K": 1, "1000 K": -142}, "vibrational_entropy_J_per_K_mol_atoms": {"50 K": 0.6, "100 K": 3.1, "200 K": 9.2, "298 K": 14.9, "600 K": 28.4, "1000 K": 40.0}, "isochoric_heat_capacity_J_per_K_mol_atoms": {"50 K": 1.7, "100 K": 5.8, "200 K": 12.2, "298 K": 16.3, "600 K": 21.8, "1000 K": 23.7}, "isochoric_specific_heat_at_298_K_J_per_g_K": 0.759, "mean_on_site_force_constant_N_per_m": {"Ca": 126, "Be": 242, "Si": 765, "O": 314}, "rms_displacement_along_one_axis_at_298_K_Å": {"Ca": 0.087, "Be": 0.077, "Si": 0.063, "O": 0.086}, "rms_displacement_along_one_axis_at_0_K_Å": {"Ca": 0.049, "Be": 0.059, "Si": 0.04, "O": 0.056}, "rms_displacement_by_axis_at_298_K_Å": {"Ca": {"c": 0.079, "perpendicular to c": 0.09}, "Be": {"c": 0.082, "perpendicular to c": 0.075}, "Si": {"c": 0.062, "perpendicular to c": 0.064}, "O": {"c": 0.077, "perpendicular to c": 0.089}}}, "ground_state": {"method": "r²SCAN", "program": "dft", "energy_above_hull_meV_per_atom": 0, "magnetic_order": "none"}, "notes_on_the_results": {"notes": ["The zone's boundary is listed only where a wave doubles the cell. The softest mode there has 53% of its kinetic energy on O, 33% on Ca and 12% on Si. O moves furthest."]}, "run_times": {"this_property": ["r²SCAN single point (24 atoms, 64 k-points): 18 s on 4 vCPUs (AMD EPYC).", "r²SCAN single point, 131 runs: from 8 s (24 atoms, 64 k-points) to 68 s (96 atoms, 16 k-points) on 16 vCPUs, summing to 57 min.", "r²SCAN DFPT permittivity and Born charges with their ground state (24 atoms, 45 k-points, further k-points of its own for the field's response): 21 s on 4 vCPUs (AMD EPYC).", "phonopy, phonon spectrum and thermal properties from given force constants (24 atoms): 7 s on 4 vCPUs (Intel Xeon).", "phonopy, phonon density of states from given force constants (24 atoms): 2 s on 4 vCPUs (Intel Xeon).", "phonopy, phonon dispersion from given force constants (24 atoms): 3 s on 4 vCPUs (Intel Xeon).", "Together these used 15 vCPU-hours."]}}